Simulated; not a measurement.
{"formula": "In3Ga5", "space_group": "P4/mmm", "property": "electric field gradients and quadrupole couplings", "method": {"name": "r²SCAN", "program": "dft", "known_error": "In our tests on 74 crystals, 83 quadrupole couplings of various elements lay typically 10% from the measured ones, and within 25% four times in five, though small ones can be far off."}, "notes": ["Spin–orbit coupling is left out, which can move the gradients at and beside In. In our tests it moved some heavy elements' by next to nothing, and Bi's in Bi₂Se₃ by over half."], "caution": "Some of these results are doubtful; see the notes after them.", "values": {"sites": null}, "structure": {"cell": {"a": 3.153, "c": 16.977}, "sites": [["In", "1a", 0, 0, 0], ["In", "2h", 0.5, 0.5, 0.1528], ["Ga", "1b", 0, 0, 0.5], ["Ga", "2g", 0, 0, 0.2847], ["Ga", "2h", 0.5, 0.5, 0.3928]], "relaxed_in": "r²SCAN", "starting_structure": "a calculated one from the Alexandria database"}, "ground_state": {"method": "r²SCAN", "program": "dft", "energy_above_hull_meV_per_atom": 107, "magnetic_order": "none"}, "notes_on_the_results": {"notes": ["The gradients are for atoms at rest. Vzz is the tensor's principal value of largest size, in 10²¹ V/m², and η its asymmetry. C_Q is the size of eQVzz/h, for ⁶⁹Ga, which has spin 3/2 and Q = +171 mb (Stone, IAEA, INDC(NDS)-0833, 2021). A site's number counts its element's sites in the structure's order. None is given as a value, since a gradient at Ga didn't settle.", "At Ga1, Vzz = −1.24 along c and η = 0, so ⁶⁹Ga has C_Q = 5.13 MHz and its NQR line at 2.56 MHz. A coarser mesh of k-points changes it by 12%.", "The gradient at Ga2 didn't settle, since its Vzz of about −0.44 changes by 0.14 on a coarser mesh of k-points.", "At Ga3, Vzz = −1.24 along c and η = 0, so ⁶⁹Ga has C_Q = 5.11 MHz and its NQR line at 2.56 MHz. A coarser mesh of k-points changes it by 5%.", "By Löwdin's projections, Ga1's p orbital along the axis of Vzz holds 0.60 electrons, and the two across it 0.58 each on average; Ga3's p orbital along the axis of Vzz holds 0.60 electrons, and the two across it 0.58 each on average. These counts move charge from anions to cations, so they compare only between sites with like neighbours, and to about 0.03 electron. In our tests an imbalance of under 0.2 electron followed the gradient poorly.", "Vzz at other sites: In1 +4.01, In2 +3.14.", "At another element's site that isn't called unsure, a coarser mesh of k-points may change the gradient by up to a quarter, or by 0.04 × 10²¹ V/m² where it is small.", "The remaining notes are on the crystal's structure and ground state.", "The crystal's relaxation began in space group Cmmm with 8 atoms in the primitive cell, and ended within 0.03 Å of the higher symmetry of space group P4/mmm."]}, "run_times": {"this_property": ["r²SCAN single point with electric field gradients (8 atoms, 2,352 k-points): 17 s on 16 vCPUs (Intel Xeon).", "r²SCAN single point with electric field gradients (8 atoms, 1,176 k-points): 13 s on 4 vCPUs (AMD EPYC).", "r²SCAN single point (8 atoms, 484 k-points): 10 s on 4 vCPUs (AMD EPYC).", "Together these used 6.1 vCPU-minutes."]}}